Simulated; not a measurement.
{"formula": "ReO2Cl3", "space_group": "Pnnm", "property": "Bader charges", "method": {"name": "r²SCAN+rVV10, with Bader's analysis of the density", "program": "our DFT code", "known_error": "In our tests on over 100 crystals, our DFT code's and VASP's mean charges of an element differed by 0.01 e in the median, and by about 0.3 e at most, in perchlorates, where our DFT code's match a calculation with all the electrons."}, "notes": ["Sites are numbered by element in the order of the structure's list, and are given only where an element's atoms differ by 0.05 e or more.", "A Bader charge is not an oxidation state: in a salt it's usually smaller, and in an alloy it also counts how the atoms share the space.", "Our own script averages the atoms' charges, and gives any maximum of the density on a bond between two like atoms of a non-metal or metalloid to those atoms.", "The values leave out spin–orbit coupling.", "The remaining notes are on the crystal's structure and ground state.", "In a crystal of molecules, the gap in r²SCAN+rVV10 was typically 35 to 45% narrower than by G₀W₀ in our tests."], "values": {"mean_charges_e": {"Re": 2.63, "O": -0.67, "Cl": -0.43}, "charges_of_unlike_sites_e": {"Cl1": -0.56, "Cl2": -0.37, "Cl3": -0.37}, "mean_basin_volumes_Å3": {"Re": 10.8, "O": 15.0, "Cl": 27.4}}, "structure": {"cell": {"a": 8.002, "b": 8.091, "c": 7.603}, "sites": [["Re", "4g", 0.0726, 0.2428, 0], ["O", "8h", 0.1071, 0.3645, 0.1756], ["Cl", "4e", 0, 0, 0.2131], ["Cl", "4g", 0.2094, 0.7234, 0], ["Cl", "4g", 0.3288, 0.1231, 0]], "relaxed_in": "r²SCAN+rVV10", "starting_structure": "a calculated one from the Materials Project"}, "ground_state": {"method": "r²SCAN+rVV10", "program": "our DFT code", "energy_above_hull_meV_per_atom": 2, "magnetic_order": "none"}, "run_times": {"this_property": ["Our DFT code, r²SCAN+rVV10 single point with Bader charges (24 atoms, 96 k-points): 22 s on 16 vCPUs (AMD EPYC)."]}}